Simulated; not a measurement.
{"formula": "KGaPo2", "space_group": "I4/mcm", "property": "refractive index and optical absorption", "method": {"name": "r²SCAN with spin–orbit coupling, by independent particles, with the shift that would give HSE06's gap without the coupling, and without excitons, local fields or phonons", "program": "dft", "known_error": "In our tests it missed 15 measured gaps of compounds of Tl, Pb or Bi by 0.4 eV on average, mostly too low, and eight refractive indices were 4% too high."}, "notes": ["Each transition is smeared by 0.1 eV, which limits how well an onset is placed.", "The remaining notes are on the crystal's structure and ground state.", "Nearly all the compounds of Po from which the hull is built are copies of like elements' compounds, so a missing competing phase is likelier than usual.", "Without spin–orbit coupling, the gap in r²SCAN+rVV10 of a compound of Pb, Bi or Po can be far wider than the real one, as it is in PbTe and Bi₂Te₃.", "With spin–orbit coupling a gap in r²SCAN+rVV10 is usually too narrow, so it needn't be nearer the real one than the gap without."], "caution": "Some of these results are doubtful; see the notes after them.", "structure": {"cell": {"a": 8.704, "c": 7.127}, "sites": [["K", "4a", 0, 0, 0.25], ["Ga", "4b", 0, 0.5, 0.25], ["Po", "8h", 0.1705, 0.6705, 0]], "relaxed_in": "r²SCAN+rVV10", "starting_structure": "a guess, made by putting other elements into another crystal's structure, with its cell estimated from like compounds, by learned potentials and a fit to DFT's volumes"}, "values": {"refractive_index_at_long_wavelengths": 3.15, "electronic_permittivity": 9.94, "refractive_index_at_589_nm": 3.05, "refractive_index_at_589_nm_by_polarisation": {"across c": 2.74, "along c": 3.6}, "birefringence_at_long_wavelengths": 0.556, "birefringence_at_589_nm": 0.861, "abbe_number": null, "onset_of_direct_absorption_at_1_per_μm_eV": 1.38, "onset_above_band_gap_eV": 1.0, "onset_of_direct_absorption_at_10_per_μm_eV": 1.62, "direct_absorption_at_589_nm_per_μm": 37, "efficiency_of_an_ideal_solar_cell_0.5_μm_thick_by_direct_absorption_percent": 4.3}, "ground_state": {"method": "r²SCAN+rVV10", "program": "dft", "energy_above_hull_meV_per_atom": 0, "magnetic_order": "none"}, "notes_on_the_results": {"notes": ["Every transition is moved up by 0.37 eV, which without the coupling would make the least direct gap 1.13 eV, as in HSE06. The coupling widens r²SCAN's least direct gap by 0.03 eV, to 0.79 eV, which the shift makes 1.16 eV. It narrows r²SCAN's band gap by 0.46 eV, and the same change turns the 0.85 eV in HSE06 into 0.39 eV.", "The absorption at 589 nm is rough: near that height above the edge, a sum on this k-mesh without the coupling is up to 20% off the converged absorption. The absorption that is given below without the coupling is the converged one.", "The polarisations' onsets lie close together: their spread, from where one reaches 1 per μm to where all do, is 0.06 eV.", "Up to 8 eV, the mean ε₂, smoothed by 0.1 eV, has peaks of 11 at 2.0 eV and 8.9 at 4.9 eV.", "Light of 589 nm lies above the direct gap, so the index there is the real part of a complex one, which we haven't tested and which can change fast with the wavelength. The mean index doesn't rise from 656 nm to 486, where it is 3.89 and 3.03, so it has no Abbe number.", "Sunlight (AM1.5G) offers 67.1 mA/cm² above the band gap of 0.39 eV, of which a film 500 nm thick on a mirror, with no reflection at its front, absorbs 35.6 by direct transitions. With only the radiative loss of a perfect absorber with that gap, a film's efficiency would be 4.3%. With so indirect a gap a real film also absorbs with a phonon's help, as silicon does, and could be far more efficient.", "Without the coupling, by the same functional and shift, absorption would reach 1 per μm at 1.85 eV, which is 1.00 eV above its band gap of 0.85 eV; the spread between polarisations would be 0.16 eV; at 589 nm the absorption would be 5.2 per μm and the index 4.05; a film's efficiency would be 9.7%.", "HSE06's own gap with the coupling is 0.26 eV, where this spectrum takes 0.39."]}, "run_times": {"this_property": ["r²SCAN single point, 2 runs (8 atoms): 6 s (32 k-points) and 9 s (144 k-points) on 4 vCPUs (AMD EPYC).", "r²SCAN single point with band energies, 3 runs (8 atoms, 5×5×5 k-mesh): from 10 s (bands at 7 k-points) to 15 s (bands at 10 k-points) on 4 vCPUs, summing to 39 s.", "HSE06 single point with band energies (8 atoms, 63 k-points, bands at 3 k-points): 28 s on 16 vCPUs (Intel Xeon).", "r²SCAN+SOC single point with band energies (8 atoms, 63 k-points, with a search for the band edges over many further k-points): 1.9 min on 16 vCPUs (Intel Xeon).", "r²SCAN+SOC ground state and band symmetries (8 atoms, 4×4×4 k-mesh): 41 s on 16 vCPUs (Intel Xeon).", "r²SCAN+SOC single point with independent-particle optics (8 atoms, 192 k-points, 5,184-point k-mesh for the optics, 94 empty bands): 15 min on 32 vCPUs (AMD EPYC).", "r²SCAN single point with independent-particle optics (8 atoms, 192 k-points, 5,184-point k-mesh for the optics, 47 empty bands): 4.7 min on 16 vCPUs (Intel Xeon).", "r²SCAN single point with independent-particle optics (8 atoms, 5×5×5 k-mesh, 47 empty bands, k·p interpolation between the k-points): 91 s on 4 vCPUs (AMD EPYC).", "Together these used 10 vCPU-hours."]}}